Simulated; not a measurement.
{"formula": "DyVO4", "space_group": "I4_1/amd", "property": "relaxed structure and ground state", "method": {"name": "vdW-DF3-opt2", "program": "VASP 6.6.1", "in_general": "The crystal is relaxed with density functional theory in VASP, a plane-wave PAW code, using vdW-DF3-opt2, a nonlocal van der Waals functional, with spin. DFT starts from a learned potential's guess (PET-MAD or PET-OMat) where that lies near the starting structure, and from the starting structure too where the guess goes far. A few collinear magnetic orders are tried wherever a moment survives, and the relaxation keeps the starting symmetry unless such an order lowers it. All this is at 0 K, for perfectly ordered crystals, without zero-point energy, spin–orbit coupling or a Hubbard U. VASP gives the energies, forces and stresses, and our own optimiser moves the atoms and the cell, with the stress corrected for the finite cutoff.", "caveats": ["Holding 4f in the core can leave false steps in formation energy against La and Lu, which keep it in the valence. We haven't measured them in vdW-DF3-opt2. A frozen 4f shell overstates the lanthanides' contraction. In our r²SCAN tests against measured cells, insulators' volumes were typically 2% too large with Pr or Nd and 1 to 2% too small with Dy to Tm, against 0.5% too large with Y, La or Lu.", "Our PAW files hold the 4f electrons of Dy in the core, as those of a trivalent ion, so its 4f moments and levels are left out unless a method treats that shell by name."]}, "notes": ["Dy is calculated as trivalent, with its 4f electrons held in the core, so their moment and levels are left out.", "Holding 4f in the core can leave false steps in formation energy against La and Lu, which keep it in the valence. We haven't measured them in vdW-DF3-opt2. A frozen 4f shell overstates the lanthanides' contraction. In our r²SCAN tests against measured cells, insulators' volumes were typically 2% too large with Pr or Nd and 1 to 2% too small with Dy to Tm, against 0.5% too large with Y, La or Lu."], "structure": {"origin_choice": 2, "cell": {"a": 7.13, "c": 6.275}, "sites": [["Dy", "4a", 0, 0.75, 0.125], ["V", "4b", 0, 0.25, 0.375], ["O", "16h", 0, 0.0653, 0.2003]], "relaxed_in": "vdW-DF3-opt2", "starting_structure": "a measured one from the Crystallography Open Database", "before_relaxation": {"space_group": "I4_1/amd", "origin_choice": 2, "cell": {"a": 7.143, "c": 6.313}, "sites": [["Dy", "4a", 0, 0.75, 0.125], ["V", "4b", 0, 0.25, 0.375], ["O", "16h", 0, 0.065, 0.199]]}}, "values": {"volume_Å3_per_atom": 13.29, "density_g_per_cm3": 5.78, "formation_energy_eV_per_atom": -3.237, "band_gap_eV": 2.88, "least_direct_gap_eV": 2.88, "magnetic_order_without_4f_moments": "none"}, "measured": ["Measured at an unlisted temperature: a = 7.143 Å and c = 6.313 Å (Fuess and Kallel, Journal of Solid State Chemistry 5, 11, 1972; COD 1526060). The relaxed volume is 1.0% smaller. In the measured cell, the relaxed fractional coordinates put every atom within 0.01 Å of its measured place."], "notes_on_the_results": {"notes": ["Relaxed DyVO₄: space group I4_1/amd, 12 atoms in the primitive cell, 13.29 Å³ per atom, 5.78 g/cm³", "Neighbours: Dy has 8 O (4 at 2.30 and 4 at 2.43 Å) [distorted DyO₈ triangular dodecahedron]. V has 4 O at 1.71 Å [VO₄ tetrahedron, angles 100 to 114°]. O has 1 V at 1.71 Å and 2 Dy at 2.30 and 2.43 Å. The shortest Dy–V distance is 3.14 Å, Dy–Dy 3.90 Å and V–V 3.90 Å.", "Formation energy: −3.237 eV per atom, from hcp Dy (space group P6_3/mmc), bcc V (space group Im-3m) and O₂ molecules.", "Magnetism: no moments survive from a start with parallel spins. Dy's 4f moment is left out, since its 4f electrons are held in the core.", "Band gap (vdW-DF3-opt2): 2.88 eV, direct, at Γ."]}, "run_times": {"this_calculation": ["VASP, vdW-DF3-opt2 single point, 2 runs (12 atoms): 41 s (3×3×3 k-mesh, spin-polarised, light settings) and 1.8 min (5×5×5 k-mesh) on 16 vCPUs (AMD EPYC).", "The learned potential PET-OMat, finite-difference Hessian to precondition DFT's relaxation (12 atoms): 11 s on 4 vCPUs (AMD EPYC).", "VASP, vdW-DF3-opt2 relaxation (12 atoms, 3×3×3 k-mesh, 3 steps): 90 s on 16 vCPUs (Intel Xeon).", "VASP, vdW-DF3-opt2 single point with band energies (12 atoms, 4×4×4 k-mesh, bands at 79 k-points): 96 s on 16 vCPUs (AMD EPYC).", "Together these used 90 vCPU-minutes."]}}